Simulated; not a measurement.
{"formula": "C12H26N6O8", "space_group": "P-1", "property": "orbital make-up of the electronic states", "method": {"name": "r²SCAN+rVV10, with Löwdin's projections of the states", "program": "our DFT code", "known_error": "In our tests on 61 crystals, our DFT code and VASP agreed within 0.05 eV on a centre and 1 point on a share nine times in ten, but another choice of orbitals often changes a share by 10 to 60% of itself, and typically moves a centre by 0.1 eV, or by 0.3 for an early metal's d and 0.7 for a metal's p."}, "notes": ["Our DFT code projects the states on free atoms' orbitals, made orthogonal by Löwdin's method, and our own script averages over energy, so counts and shares are approximate.", "A shell's centre is the mean energy of the middle 80% of its filled states, over all its element's atoms, and its marks are the means around their 10% and 90% points. Its count includes its share of the bonds, so a formally empty shell has one too.", "What a shell has below the lowest energy that is counted, as in the 2s bands of N, O and F, is left out, so its count can be short.", "Energies are from the valence-band top, and states are counted down to −12 eV. A shell may have gaps between its marks, so its centre is a mean and needn't be a level. Weight in a distant band can pull a mark far out, and the centre too.", "The shares of the highest filled and the lowest empty state are means over any states that are degenerate with them. Those within 0.3 eV can differ, since a flatter band nearby can outweigh that state.", "The rest of the states lies in shells that aren't named, such as most elements' outer s, or in no orbital, as between the atoms.", "The remaining notes are on the crystal's structure and ground state.", "The gap in r²SCAN+rVV10 is typically 20 to 30% too narrow, by our tests."], "structure": {"cell": {"a": 5.148, "b": 8.395, "c": 10.341, "alpha": 69.65, "beta": 76.22, "gamma": 88.8}, "sites": [["C", "2i", 0.0251, 0.717, 0.1559], ["C", "2i", 0.0442, 0.5316, 0.2416], ["C", "2i", 0.1359, 0.2475, 0.9538], ["C", "2i", 0.2336, 0.5258, 0.3346], ["C", "2i", 0.2588, 0.3554, 0.4427], ["C", "2i", 0.3924, 0.8822, 0.7424], ["H", "1a", 0, 0, 0], ["H", "1h", 0.5, 0.5, 0.5], ["H", "2i", 0.0621, 0.2145, 0.7726], ["H", "2i", 0.1196, 0.4611, 0.1706], ["H", "2i", 0.1532, 0.5267, 0.6922], ["H", "2i", 0.119, 0.814, 0.6506], ["H", "2i", 0.1754, 0.6133, 0.3926], ["H", "2i", 0.2264, 0.7782, 0.1007], ["H", "2i", 0.2186, 0.0278, 0.5847], ["H", "2i", 0.2883, 0.6257, 0.8496], ["H", "2i", 0.3339, 0.0073, 0.1958], ["H", "2i", 0.4348, 0.5743, 0.2675], ["H", "2i", 0.4535, 0.8722, 0.3395], ["H", "2i", 0.4677, 0.2914, 0.0977], ["O", "2i", 0.1314, 0.2249, 0.4568], ["O", "2i", 0.136, 0.0894, 0.0321], ["O", "2i", 0.2624, 0.3631, 0.9663], ["O", "2i", 0.4208, 0.3558, 0.5215], ["N", "2i", 0.2362, 0.9082, 0.6528], ["N", "2i", 0.4035, 0.7286, 0.8373], ["N", "2i", 0.4585, 0.9868, 0.2618]], "relaxed_in": "r²SCAN+rVV10", "starting_structure": "a measured one from the Crystallography Open Database"}, "values": {"filled_shells": {"C 2p": {"electrons_per_atom": 2.4, "centre_eV": -4.6, "lower_mark_eV": -8.0, "upper_mark_eV": -1.8}, "H 1s": {"electrons_per_atom": 0.6, "centre_eV": -5.64, "lower_mark_eV": -9.5, "upper_mark_eV": -2.2}, "O 2p": {"electrons_per_atom": 4.7, "centre_eV": -2.8, "lower_mark_eV": -7.2, "upper_mark_eV": -0.2}, "N 2p": {"electrons_per_atom": 4.2, "centre_eV": -4.65, "lower_mark_eV": -9.2, "upper_mark_eV": -0.2}}, "shares_within_0.3_eV_of_the_valence_band_top_percent": {"O 2p": 51, "N 2p": 40, "C 2p": 6, "H 1s": 1, "the rest": 2}, "shares_within_0.3_eV_of_the_conduction_band_bottom_percent": {"C 2p": 47, "O 2p": 27, "H 1s": 13, "N 2p": 3, "the rest": 10}, "shares_of_the_highest_filled_state_percent": {"N 2p": 59, "O 2p": 32, "C 2p": 6, "H 1s": 1, "the rest": 1}, "shares_of_the_lowest_empty_state_percent": {"C 2p": 45, "O 2p": 23, "H 1s": 15, "N 2p": 5, "the rest": 12}}, "ground_state": {"method": "r²SCAN+rVV10", "program": "our DFT code", "energy_above_hull_meV_per_atom": 77, "magnetic_order": "none"}, "notes_on_the_results": {"notes": ["The remaining notes are on the crystal's structure and ground state.", "Its volume ends 5% smaller than in the measured structure from which it began. The calculation leaves out thermal and zero-point expansion."]}, "run_times": {"this_property": ["Our DFT code, r²SCAN+rVV10 single point with density of states (52 atoms, 60 k-points, 462-point k-mesh for the density of states): 82 s on 16 vCPUs (AMD EPYC)."]}}